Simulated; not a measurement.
{"formula": "NaGaCr2O8", "space_group": "C2/m", "property": "Seebeck coefficient against doping and temperature", "of": {"carriers": "electrons"}, "method": {"name": "Boltzmann equation at a constant relaxation time, on r²SCAN's bands with spin–orbit coupling", "program": "The DFT code and BoltzTraP2 26.3.1", "known_error": "In our only tests with gaps over 1 eV in r²SCAN, on three oxides and TiCoSb, whose gaps reach 2.2 eV, it fell short of all 14 measured coefficients, typically by a third."}, "notes": ["BoltzTraP2 interpolated the bands from 298 k-points that symmetry leaves distinct, and misses further points near the edges by about 1 meV.", "Each mass is that of one parabolic band with as many electrons and the same conductivity or Seebeck coefficient.", "The values without an axis are for grains of all orientations side by side. In so low a symmetry the axes are the conductivity's principal ones, which are found anew at each doping and temperature.", "While one sign of carrier conducts, the coefficient depends on how the relaxation time changes with energy, and not on its length. The second set of values has scattering in proportion to the density of states, which in doped crystals missed measurements by more, nearly always falling short, and sometimes had the wrong sign.", "Doping only moves the Fermi level in the static crystal's bands, which is crude at 10²¹ per cm³. Phonon drag and polarons are left out, and whether the crystal can be so doped or so heated isn't calculated.", "The remaining notes are on the crystal's structure and ground state.", "The gap in r²SCAN is typically 20 to 30% too narrow, by our tests."], "caution": "Some of these results are doubtful; see the notes after them.", "values": {"net_doping_per_cm3": [1e+18, 1e+19, 1e+20, 1e+21], "seebeck_coefficient_microvolt_per_K": {"300 K": [-684, -486, -290, -117], "600 K": [-764, -566, -368, -176], "900 K": [-800, -602, -404, -207]}, "seebeck_coefficient_with_scattering_by_density_of_states_microvolt_per_K": {"300 K": [-626, -429, -236, -74], "600 K": [-719, -521, -324, -141], "900 K": [-766, -568, -370, -178]}, "seebeck_coefficient_by_axis_microvolt_per_K": {"best conducting": {"300 K": [-680, -482, -286, -111], "600 K": [-757, -559, -361, -169], "900 K": [-793, -595, -396, -200]}, "second": {"300 K": [-700, -502, -309, -143], "600 K": [-792, -593, -396, -202], "900 K": [-823, -625, -426, -228]}, "third": {"300 K": [-673, -475, -279, -95], "600 K": [-738, -540, -342, -146], "900 K": [-775, -576, -378, -181]}}, "conductivity_over_relaxation_time_1e18_per_ohm_m_s": {"300 K": [0.0098, 0.098, 0.97, 8.7], "600 K": [0.008, 0.08, 0.8, 7.4], "900 K": [0.0065, 0.065, 0.65, 6.1]}, "conductivity_over_relaxation_time_by_axis_1e18_per_ohm_m_s": {"best conducting": {"300 K": [0.014, 0.14, 1.4, 12], "600 K": [0.011, 0.11, 1.1, 9.7], "900 K": [0.0085, 0.085, 0.84, 7.8]}, "second": {"300 K": [0.0079, 0.079, 0.78, 8.0], "600 K": [0.0079, 0.079, 0.79, 7.9], "900 K": [0.0072, 0.072, 0.72, 7.0]}, "third": {"300 K": [0.0077, 0.077, 0.76, 6.2], "600 K": [0.0054, 0.054, 0.53, 4.5], "900 K": [0.0039, 0.039, 0.38, 3.4]}}, "fermi_level_above_the_conduction_band_bottom_eV": {"300 K": [-0.14, -0.08, -0.02, 0.07], "600 K": [-0.34, -0.22, -0.1, 0.03], "900 K": [-0.57, -0.39, -0.21, -0.01]}, "conductivity_mass_in_electron_masses": {"300 K": [2.9, 2.9, 2.9, 3.2], "600 K": [3.5, 3.5, 3.5, 3.8], "900 K": [4.3, 4.3, 4.3, 4.7]}, "seebeck_mass_in_electron_masses": {"300 K": [4.4, 4.4, 4.4, 4.4], "600 K": [4.1, 4.1, 4.1, 3.9], "900 K": [3.6, 3.6, 3.6, 3.4]}, "highest_power_factor_over_relaxation_time_1e10_W_per_m_K2_s": {"300 K": 12, "600 K": 23, "900 K": 26}, "doping_at_that_power_factor_per_cm3": {"300 K": 6e+20, "600 K": 1e+21, "900 K": 1e+21}, "seebeck_coefficient_at_that_power_factor_microvolt_per_K": {"300 K": -150, "600 K": -176, "900 K": -207}, "gap_of_these_bands_eV": 2.49}, "structure": {"cell": {"a": 8.435, "b": 5.461, "c": 6.819, "beta": 90.57}, "sites": [["Na", "2a", 0, 0, 0], ["Ga", "2c", 0, 0, 0.5], ["Cr", "4i", 0.3624, 0, 0.7254], ["O", "4i", 0.2295, 0, 0.5501], ["O", "4i", 0.281, 0, 0.934], ["O", "8j", 0.026, 0.2474, 0.294]], "relaxed_in": "r²SCAN", "starting_structure": "a calculated one from the Materials Cloud three-dimensional crystals database, as copied in the data set Massive Atomic Diversity"}, "ground_state": {"method": "r²SCAN", "program": "dft", "energy_above_hull_meV_per_atom": 0, "magnetic_order": "none"}, "notes_on_the_results": {"notes": ["The bands have a gap of 2.49 eV, against a gap of 2.49 eV without spin–orbit coupling.", "Within 0.3 eV of their bottom, the conduction bands have minima at a point near k = (1, 0.24, 0) (2 valleys) and at Γ (one valley, 0.25 eV higher). Here k is in the reciprocal axes of the conventional cell. Valleys with a barrier of under 15 meV between them count as one.", "The highest power factor is sought among the dopings of 10¹⁷ to 10²¹ per cm³ that give the coefficient the carriers' own sign, and leave the Fermi level within 0.5 eV of the gap. At 600 and 900 K it is still rising at one of those limits."]}, "run_times": {"this_property": ["r²SCAN+SOC single point with band energies, 2 runs (12 atoms, 60 k-points): 9 s (bands at 72 k-points) and 24 s (bands at 262 k-points) on 16 vCPUs (AMD EPYC).", "BoltzTraP2, band interpolation and Boltzmann transport (12 atoms, 11 bands, 298 irreducible k-points): 5 s on 4 vCPUs (AMD EPYC).", "BoltzTraP2, band interpolation and search for valleys (12 atoms, 11 bands, 298 irreducible k-points): 2 s on 4 vCPUs (AMD EPYC).", "Together these used 9.3 vCPU-minutes."]}}